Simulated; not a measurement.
{"property": "structure and energy of a dislocation's core", "host": "Rh", "host_structure": "fcc", "dislocation": "1/2⟨110⟩ edge dislocation", "burgers_vector": "1/2⟨110⟩, 2.67 Å long", "line": "⟨112⟩", "glide_plane": "{111}", "series": "The 1/2⟨110⟩ edge dislocation by host and by form, and the dislocations of Rh.", "cell": "A periodic cell of 372 atoms, 4.6 Å long along the line, has two straight dislocations of opposite sign. Each lies 24 Å from the nearest other, and the cell was strained to cancel its mean normal stresses across the line, which leaves shear stresses of up to 1.4 GPa. Like dislocations repeat every 42 Å on a glide plane, which makes a split or spread core narrower than a lone one.", "method": "Plane-wave PAW DFT, at 0 K, with no vibrations or spin–orbit coupling. Every run has a cutoff of 330 eV (the middle of its fade, and below the program's default for many elements), with the DFT code's larger frozen core for Rh, and Gaussian smearing of 0.25 eV. PBEsol relaxed the structures, at its own lattice. The values in r²SCAN and RPBE are single points on those, scaled to each one's own volume. Each supercell's energy follows the DFT code's search for lower electronic states, magnetic ones included. Forces are under 0.005 eV/Å on a 1×1×4 k-mesh that is shifted by a quarter step. The final energies are on nine shifted meshes, of 1×1×8 in PBEsol, r²SCAN and RPBE. Their mean stands for one with 3×3 points across the line, and twice as many along it as each has.", "search": "Classical potentials, fitted to other crystals of this sort or to this one, relaxed 60 starts from elasticity, some after heating. DFT relaxed 2 of their lowest results. Only neutral cells of this period were tried.", "definition": "Energies are for each Å of one dislocation, as the mean of the two. The excess is over the same atoms in the perfect crystal, and depends on this cell. The core's energy is that less the array's anisotropic elastic energy, for unsplit dislocations with a core radius of b. So it includes the splitting, whose width this cell sets. The excess volume is the cell's over the crystal's for the same atoms, at the crystal's length along the line. It includes the change that would cancel the final meshes' mean normal stresses across the line, by linear elasticity.", "known_errors": "Three cores were compared with electron micrographs, within a check that failed on semiconductors. r²SCAN makes Al's Lomer core compact, as seen. In PBEsol, Ti's prismatic edge is 7% too narrow, and the partials of Al's 60° dislocation are 24% too far apart (18–36% by other fits, with 30% allowed). Energies, bond lengths and all other cores, including every bcc one, are unchecked. In 8 split or spread cores, a cell with about a third fewer atoms raised the core's energy by 0.02 eV/Å (13%) on average, so a lone dislocation's is probably much lower, as the cell squeezes the splitting. Those tests of size had coarser k-meshes. The structure and its widths are from the relaxation's coarse mesh. In 58 tests of r²SCAN, PBEsol and RPBE on small cells, these settings gave forces within 0.5% of those at 600 eV with the default cores.", "excess_energy_eV_per_ang": {"PBEsol": 1.583, "r²SCAN": 1.508, "RPBE": 1.342}, "agreement": "They span 0.241 eV/Å, or 16% of their mean size.", "in_PBEsol": {"core_energy_eV_per_ang": 0.237, "elastic_energy_eV_per_ang": 1.346, "prefactor_K_eV_per_ang": 0.822, "excess_volume_ang3_per_ang": 3.3, "crystal": {"lattice_ang": {"a": 3.781}, "stiffness_GPa": {"C11": 465, "C12": 206, "C44": 209}}}, "structure_in_PBEsol": {"about": "z is along the line, and y normal to {111}. The atoms nearest to a core are given as element, x, y and z in Å from its middle, and Löwdin charge in e (less the cell's mean).", "cell_ang": [[41.7, 0.0, 0.0], [0.07, 26.2, 2.32], [0.0, 0.0, 4.63]], "one of the two cores": {"atoms_unlike_the_crystal's_by_common_neighbour_analysis_in_4.63_ang_of_line": {"hcp": 10, "other": 8}, "least_and_greatest_Voronoi_volume_percent_over_the_crystal's": [-3.2, 7.6], "x_ang_at_which_the_edge_component's_slip_reaches_10_25_50_75_and_90_percent": [-9.4, -5.2, 0.0, 5.2, 9.4], "atoms": ["Rh 0.16 -0.91 2.08 -0.01", "Rh -1.11 -0.91 4.41 -0.01", "Rh 1.44 -0.92 4.41 -0.01", "Rh -2.39 -0.93 2.12 -0.01", "Rh 2.71 -0.94 2.13 -0.01", "Rh 0.18 1.30 3.43 0.00", "Rh -3.66 -0.93 4.48 -0.01", "Rh -1.24 1.30 1.10 0.00", "Rh 1.61 1.29 1.10 0.00", "Rh 3.98 -0.94 4.49 -0.01", "Rh -2.68 1.31 3.39 -0.01", "Rh 3.05 1.30 3.38 -0.01", "Rh -4.92 -0.90 2.21 -0.01", "Rh 5.25 -0.91 2.22 -0.01", "Rh -4.15 1.33 1.01 -0.01", "Rh 4.52 1.33 0.99 -0.01", "Rh -6.19 -0.84 4.56 -0.01", "Rh 6.52 -0.85 4.57 -0.01", "Rh -5.62 1.38 3.24 -0.01", "Rh -7.47 -0.75 2.28 -0.01", "Rh 5.99 1.37 3.23 -0.01", "Rh 7.80 -0.76 2.29 -0.01", "Rh -7.05 1.44 0.87 0.00", "Rh -8.76 -0.67 4.62 -0.01", "Rh 7.40 1.43 0.86 0.00", "Rh 9.09 -0.69 4.62 -0.01", "Rh -10.06 -0.60 2.32 0.00", "Rh -8.44 1.51 3.15 0.00", "Rh 8.80 1.50 3.15 0.00", "Rh 10.39 -0.62 2.32 0.00", "Rh -11.37 -0.53 0.01 0.00", "Rh -9.82 1.58 0.82 0.00", "Rh 11.71 -0.55 0.01 0.00", "Rh 10.17 1.56 0.82 0.00", "Rh 0.16 -3.14 3.73 0.00", "Rh -1.12 -3.13 1.42 0.00", "Rh 1.44 -3.14 1.42 0.00", "Rh -2.41 -3.13 3.75 0.00", "Rh -12.69 -0.48 2.33 0.00", "Rh 2.73 -3.14 3.75 0.00"]}}, "run_times": ["PBEsol relaxations of a clean dipole's atoms and cell, in the DFT code (372 atoms): 128 s on one H100.", "PBEsol single point of a clean dipole, with a search for lower electronic states, in the DFT code, 9 runs (372 atoms): 145 to 158 s each on one H100.", "r²SCAN single point of a clean dipole, with a search for lower electronic states, in the DFT code, 9 runs (372 atoms): 279 to 293 s each on one H100.", "RPBE single point of a clean dipole, with a search for lower electronic states, in the DFT code, 9 runs (372 atoms): 153 to 166 s each on one H100.", "PBEsol relaxations of a clean dipole's atoms and cell, in the DFT code (372 atoms): 112 s on one H200."]}